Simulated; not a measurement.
{"film": "amorphous In–Ga–Zn oxide (In:Ga:Zn = 5:1:6)", "defect": "an oxygen vacancy", "method": "Plane-wave PAW DFT in VASP 6.6.1, with the potentials In_d, Ga_d_GW, Zn, O and H, at 450 eV, in a periodic amorphous cell of about 72 metal atoms, made self-consistent at the one k-point (¼, ¼, ¼). Each run begins with a rough one in PBEsol, which in a charged cell gives a BRMIX warning, as it starts from neutral atoms. Every run is a single point at a structure that r²SCAN relaxed in our DFT code, in a cell that a learned potential had quenched. A defect's structure is a minimum from a search about one site. It needn't be the lowest there, nor its charge the stable one. The cell has one defect for about 100 O, and a uniform background cancels any charge. Its O are matched to the perfect film's by the least movement, which also names any vacant site, and a distance from the defect is from the nearest of that site and its H. r²SCAN and LAK are meta-GGAs, and HSE06 is a screened hybrid. A shift is a core electron's binding energy, as XPS sees it, less its element's mean in the perfect cell. An initial-state shift has no hole, and is that of the depth of r²SCAN's 1s level, for the metals too. A shift with the hole comes from the cost in total energy of taking an electron from one atom's O 1s, In 3d, Ga 2p or Zn 2p shell and out of the cell, while the valence electrons relax, without spin, and the atoms and the other core electrons are held. That cost less the 1s level's depth is set against its mean over eight O, or two atoms of that metal, drawn at random from the perfect cell, and the difference is added to the initial-state shift. A defect's cell is aligned with the perfect one on the levels of the half of the atoms that lie furthest from the defect. The atoms described are any hydroxyl's O, the nearest metal to any H on metal and, where electrons are trapped, the nearby metal or pair of metals whose spheres gain most s electrons in r²SCAN. Beside an H, those must also match the metals that hold the electrons in our DFT code. If that leaves no O or no metal, the most changed one is added, which is that within 4 Å whose 1s level the defect moves most, up or down. In, Ga and Zn count as bonded to O within 2.65, 2.35 and 2.5 Å, and to H within 2.45, 2.2 and 2.25, and H to O within 1.3.", "film's_making": "The film is modelled by 7 cubic, periodic and stoichiometric cells of 162 atoms, with no surface and no hydrogen of their own. A learned potential cooled each from a melt, at 10 K/ps from 1,900 to 700 K, at no pressure. 1 more of this film's cells was dropped for beginning to crystallise. r²SCAN relaxed the cells to zero pressure, though a cube keeps a shear stress of about 1 GPa, and aged them: it put a vacancy (neutral, and +2) or a proton at each O, or a hydride beside each metal atom, relaxed, undid that and relaxed again, and kept any form that was over 0.04 eV lower with no O–O or metal–metal bond. A wider search can still find lower ones. A sputtered or ALD film isn't made so, and its structure may differ.", "known_errors": "An initial-state shift can have the wrong sign beside a defect: in our first 450 or so defects, r²SCAN's hole added 0.4 to 1.0 eV at a hydroxyl, and took 0.3 to 1.0 eV from a metal with trapped electrons, 0.2 ± 0.1 from a hydride's metal and 0.1 ± 0.2 from an O beside a vacancy. Beside a charged defect that was alone, with no free carriers, the shifts would be roughly 0.2 eV higher for each positive charge and lower for each negative one, which can be 100% of them, and that isn't added. The few drawn atoms leave the zero of the shifts with a hole unsure by about 0.04 eV, or 8% of a shift of 0.5 eV. In five defects' cells, a cutoff of 600 eV or four k-points moved r²SCAN's shifts by at most 0.01 eV, or 2% of their mean size. Between gases, such shifts were within about 5% of those of PySCF with all electrons, though each metal had only two or three gases. No larger cell was tried, and no second code has repeated a film.", "lab_check": "Against hydroxyls' measured O 1s shifts in eight crystalline hydroxides and oxyhydroxides, r²SCAN's were 14% (0.16 eV) off on average, mostly too small, which passes our bar of 25%. LAK's and HSE06's were 12% off. In amorphous InGaZnO₄, ZnGa₂O₄ and ZnAl₂O₄, seven separations of O 1s from a metal's line, less the same in that metal's own oxide, were 92% (0.23 eV) off in r²SCAN, which misses that bar, though the sources themselves scatter by 0.1 to 0.3 eV. The shifts of metal–metal bonds in GaSe and InSe had the right sign and were 33% too small, but are too few for a test. No shift at a vacancy or a hydride was checked.", "series": "XPS shifts: oxygen vacancies in amorphous In–Ga–Zn oxide (In:Ga:Zn = 5:1:6)", "cell": {"name": "cell 1, site 137", "atoms_with_no_defect": "In30 Ga6 Zn36 O90", "side_Å": 12.66, "film's_density_g/cm³": 6.14}, "charge": "+2", "metals_about_the_vacant_site_in_the_perfect_film": "InZn3", "atoms_within_4_Å_of_the_defect_or_described_below,_by_their_numbers_in_this_cell,_xyz_in_Å": "the vacant site: 0.00 0.00 0.00; Zn 70: 1.34 1.21 0.94; In 18: -0.51 0.89 -2.02; O 117: -2.08 0.71 -0.58; Zn 67: -1.83 0.27 1.47; O 127: 1.88 -0.48 1.63; Zn 71: 1.70 -1.87 0.25; O 97: -0.32 1.03 2.40; O 96: -0.57 -1.22 -2.29; O 140: 0.21 -3.17 0.17; O 78: 2.78 1.51 -0.47; O 121: 2.49 -1.51 -1.46; O 75: 0.37 2.76 -1.69; O 89: -2.76 -1.39 1.33; O 131: 1.09 3.05 1.32; O 145: 1.29 0.63 -3.20; In 9: -3.31 -1.05 -0.84; Zn 58: 1.35 -1.35 -3.10; In 28: -1.62 -3.15 1.19; O 112: -2.91 1.94 1.69; In 5: -0.82 -3.35 -1.84; In 19: -1.12 3.04 2.22; Zn 60: -2.98 2.66 -0.26", "atoms": [{"line": "O 1s of atom 117", "is": "the most changed O within 4 Å", "neighbours_(and_how_many_O_each_metal_has)": "Zn at 2.12 Å (4 O), In at 2.13 Å (5 O), In at 2.16 Å (5 O), Zn at 2.17 Å (5 O)", "from_the_defect_Å": 2.27, "in_the_perfect_film": "Zn at 1.98 Å (5 O), In at 2.08 Å (5 O), In at 2.18 Å (6 O), Zn at 2.38 Å (5 O)", "moved_from_there_Å": 0.49, "initial-state_shift_in_r²SCAN_eV": 0.49, "of_which_the_change_from_the_perfect_film_eV": 0.85, "shift_with_the_hole_eV": {"r²SCAN": 0.26, "LAK": 0.28, "HSE06": 0.3}}, {"line": "Zn 2p of atom 70", "is": "the most changed metal within 4 Å", "neighbours": "O at 1.90, 1.90, 2.04 and 2.22 Å; nearest metal Zn at 2.88 Å", "from_the_defect_Å": 2.04, "in_the_perfect_film": "O at 1.94, 1.94, 1.98, 2.12 and 2.33 Å; nearest metal Zn at 2.75 Å", "moved_from_there_Å": 0.1, "initial-state_shift_in_r²SCAN_eV": 0.83, "of_which_the_change_from_the_perfect_film_eV": 1.17, "shift_with_the_hole_eV": {"r²SCAN": 0.65, "LAK": 0.69, "HSE06": 0.71}}], "other_atoms_within_4_Å": {"columns": "the atom (and its neighbours), its distance from the defect in Å, its initial-state shift in r²SCAN, and the change in that from the perfect film, in eV", "rows": ["In 18 (5 O, was 6 O) 2.26 0.26 0.67", "Zn 67 (4 O, was 5 O) 2.36 0.35 0.65", "O 127 (InZn3) 2.53 0.58 0.64", "Zn 71 (4 O) 2.54 0.55 0.56", "O 97 (InZn3) 2.63 0.15 0.82", "O 96 (In3Zn) 2.66 0.31 0.31", "O 140 (In3Zn) 3.18 0.49 0.09", "O 78 (In2Zn2) 3.20 0.07 0.22", "O 121 (InZn3) 3.26 0.47 0.15", "O 75 (In2GaZn) 3.26 0.46 0.27", "O 89 (In3Zn) 3.36 0.36 0.22", "O 131 (InGaZn2) 3.50 0.36 0.17", "O 145 (In2Zn2) 3.51 -0.07 0.19", "In 9 (5 O) 3.57 0.23 0.24", "Zn 58 (5 O, was 4 O) 3.64 0.06 0.06", "In 28 (5 O) 3.74 0.37 0.03", "O 112 (In2Zn2) 3.88 -0.06 0.22", "In 5 (6 O) 3.91 -0.46 0.02", "In 19 (7 O) 3.93 0.22 0.20", "Zn 60 (5 O) 4.00 0.07 0.26"]}, "initial-state_shifts_in_r²SCAN_of_the_cell's_89_O": {"mean_change_from_the_perfect_film_of_the_12_within_4_Å_eV": 0.35, "greatest_eV": {"here": 1.1, "at_the_same_sites_in_the_perfect_film": 1.07}, "number_over_+0.8_eV": {"here": 3, "at_the_same_sites_in_the_perfect_film": 1}}, "rough_addition_to_the_shifts_beside_the_defect_if_it_were_alone,_with_no_background_or_free_carriers,_as_a_point_charge_in_the_film's_calculated_static_permittivity_eV": 0.39, "mean_seconds_for_one_hole_on_16_vCPUs,_with_the_last_two_starting_from_r²SCAN's_orbitals": {"the start in PBEsol": 232, "r²SCAN": 408, "LAK": 512, "HSE06": 2553}, "run_times": ["r²SCAN ground state, with core levels and field gradients, in VASP, 2 runs (161 to 162 atoms): 518 to 756 s each on 16 vCPUs (AMD EPYC).", "single points with a core hole in r²SCAN, then LAK, then HSE06, in VASP, 2 runs (161 atoms): 3,566 to 3,851 s each on 16 vCPUs (AMD EPYC).", "LAK ground state, with core levels and field gradients, in VASP (161 atoms): 702 s on 16 vCPUs (AMD EPYC).", "HSE06 ground state, with core levels and field gradients, in VASP (161 atoms): 3,881 s on 16 vCPUs (AMD EPYC)."]}